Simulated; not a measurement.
{"property": "hyperfine couplings of a paramagnetic defect, as ESR and ENDOR would see them", "host": "Hf₀.₅Zr₀.₅O₂ in hafnia's polar orthorhombic form, with Hf and Zr in alternate (001) planes", "formula": "HfZrO4", "defect": "La on a site of Zr next to Si on a site of Hf", "symbol": "La_Zr–Si_Hf", "charge": 0, "spin_S": "1/2", "method": "Every coupling is calculated by DFT, and not measured, in the plane-wave PAW program VASP 6.6.1 (a patched build), with the tensors as in Szász, Hornos, Marsman and Gali (Phys. Rev. B 88, 075202). Each is under its method's name: the screened hybrid HSE06; DD-PBE0, an unscreened hybrid with a share of 1/ε∞ = 0.205 of exact exchange (with ε∞ from r²SCAN in our DFT code); the meta-GGA r²SCAN; or the GGA PBEsol. With less exact exchange a trapped carrier tends to spread further. The cell has 144 sites, on r²SCAN's lattice from our DFT code, with the Γ point alone, a cutoff of 400 eV and the PAW files Hf_sv, La_GW, O, Si_GW and Zr_sv_GW. The starting structure and the spin came from an earlier search over sites, shapes and spins, in r²SCAN and HSE06 in our DFT code. HSE06 relaxed it at that spin, aiming at forces under 0.05 eV/Å. Each method was then made self-consistent at that one structure and spin, from HSE06's orbitals. The contact term includes VASP's perturbative term for the core's polarisation at O, which VASP finds with a GGA's potential in every method. It leaves out the frozen core's polarisation at Hf, La, Si and Zr. No quadrupole coupling is given for La and Hf, as the field gradient there depends too much on the PAW file or on spin–orbit coupling. The calculation is scalar-relativistic, with no spin–orbit coupling, and so has no g shift and no orbital term. It has no vibrations either. Nuclear spins, moments and abundances are from EasySpin's table, after Stone (IAEA INDC(NDS)-0658 and 0650).", "lab_check": "For nuclei other than transition-metal guests' own, the method passed its check against 73 measured couplings of 45 centres: HSE06's median error in a coupling's size was 7%, with 65 within 30%. DD-PBE0's was 7%, r²SCAN's 10% and PBEsol's 19%. HSE06's median error in 16 measured quadrupole couplings' sizes was 8%, and 58 of 71 centres had the point group of their source's model. Signs weren't checked, and many of the measured values were read from abstracts or from others' tables. Another 8 measured centres have no finished calculation.", "known_error": "In tests in HSE06 on a few centres, the largest coupling of the atom with the most spin changed by up to 7% in a cell twice as large (5 centres, in SiC, AlN, Si₃N₄ and HfO₂), by up to 3% with a higher cutoff and finer grids (9 centres), and by under 1% when relaxed further (10). In the first two of those tests, weaker couplings changed by up to 11% and 6%. All of those were at the Γ point. For five more centres in smaller cells of InGaZnO₄, In₂O₃ and ZnO, three of them at a mean-value point, the higher cutoff and finer grids changed none by over 4%. In narrower gaps the spin reaches further, and the errors are larger: for Se⁺ in Si, in PBEsol, 512 sites on a mesh changed the nearest Si's coupling by about 20%, and a weaker one by over a factor of two. Each PAW file was tested on a few small radicals or free ions, against all-electron X2C in PySCF in the same functional, with the coupling's operator by our own code. Each isotope below has VASP's error in a for the worst test with s-like spin, and for the worst with pure p or d spin, whose a comes from polarisation alone, where there was such a test. Those errors are percentages of the all-electron HSE06 value, and a positive one lies on the side away from zero. With p or d spin, much of r²SCAN's and PBEsol's difference from HSE06 in a is this error in the core's treatment, so b and the atoms' spins compare the functionals more fairly. The field gradients weren't tested in that way. Quadrupole couplings of B, Zn, Ga, Ge and In may be somewhat off. Searching 61 defects again, with three times the random moves, found a lower state at 7 of their 183 stable charges (4%).", "definitions": "Couplings are for H = S·A·I, with the state's whole spin S, and include the sign of the isotope's magnetic moment. The isotropic part a is the contact term. The axial part b is half of the dipolar principal value of largest size, so an axial tensor has a + 2b along its axis and a − b across it. At g = 2, 28.0 MHz splits a line by 1 mT. Vzz is the electric field gradient's principal value of largest size, and η is |Vxx − Vyy|/|Vzz|. In the methods other than HSE06, b and Vzz are from the principal values whose axes lie nearest to HSE06's. An atom's spin is the net spin, in electrons, of all the space that is nearer to it than to any other atom, so a vacancy's is shared among its neighbours. The parts by angular momentum are those within its PAW sphere, which misses much of a diffuse orbital and can take in some of a neighbour's. Places are in Å from the defect's middle. They and the axes are in the Cartesian frame of the primitive cell below. A small v is a vacancy.", "notes": ["The search met a lower state, at this charge or another, in which the host had rearranged further or another defect had formed. That state wasn't taken as a start.", "A small a of Zr is rough, and wasn't used in finding the point group. The couplings were calculated with VASP's fine grid doubled. "], "structure_in_HSE06": {"in_words": "One La lies on a 7-fold site of Zr, with 8 O at 2.31 to 2.72 Å. One Si lies on a 7-fold site of Hf, with 4 O at 1.66 to 1.70 Å. Those two atoms are 3.55 Å apart.", "atoms_as_element_x_y_z_spin": ["La -0.01 1.25 1.27 0.00", "Si 0.01 -1.25 -1.27 0.00", "O 0.89 -0.52 -0.06 0.01", "O -0.65 0.09 -2.03 0.01", "O 0.90 -2.18 -2.37 0.02", "O -1.01 -2.23 -0.32 0.00", "O 1.29 2.58 2.63 0.00", "O -0.85 0.34 3.28 0.00", "O -2.02 0.32 0.42 0.00", "O 1.54 2.61 -0.05 0.00", "O -1.28 2.85 -0.10 0.00", "O -1.46 2.81 2.60 0.00", "O -1.67 -2.46 -2.73 0.00", "O 1.57 -2.90 0.12 0.00", "O 1.75 -0.13 2.82 0.00", "O 2.37 -0.06 -2.21 0.60", "O 4.50 0.40 -2.07 0.36"]}, "spin_on_all_atoms_by_element": {"HSE06": {"Hf": -0.02, "La": 0.0, "O": 1.03, "Si": 0.0, "Zr": -0.01}, "DD-PBE0": {"Hf": -0.02, "La": 0.0, "O": 1.03, "Si": 0.0, "Zr": -0.01}, "r²SCAN": {"Hf": -0.02, "La": 0.0, "O": 1.03, "Si": 0.0, "Zr": -0.01}, "PBEsol": {"Hf": -0.01, "La": 0.0, "O": 1.02, "Si": 0.0, "Zr": -0.01}}, "isotopes": {"²⁹Si": {"I": "1/2", "γ/2π_MHz/T": -8.465, "natural_abundance_percent": 4.6832, "tests_on_radicals": {"with s-like spin": {"all_electron_a_in_HSE06_MHz": -416, "VASP's_error_percent": {"HSE06": 1, "r²SCAN": -5, "PBEsol": 2}}, "with pure p spin": {"all_electron_a_in_HSE06_MHz": -145, "VASP's_error_percent": {"HSE06": 3, "r²SCAN": -15, "PBEsol": 8}}, "VASP's_error_in_b_in_HSE06_percent": -1}}, "¹³⁹La": {"I": "7/2", "γ/2π_MHz/T": 6.061, "Q_barn": 0.2, "natural_abundance_percent": 99.91, "tests_on_radicals": {"with pure d spin": "none", "with s-like spin": {"all_electron_a_in_HSE06_MHz": 2920, "VASP's_error_percent": {"HSE06": -8, "r²SCAN": -11, "PBEsol": -17}}, "VASP's_error_in_b_in_HSE06_percent": -2}}, "¹⁷O": {"I": "5/2", "γ/2π_MHz/T": -5.774, "Q_barn": -0.0256, "natural_abundance_percent": 0.038, "tests_on_radicals": {"with s-like spin": {"all_electron_a_in_HSE06_MHz": -275, "VASP's_error_percent": {"HSE06": 3, "r²SCAN": 15, "PBEsol": 6}}, "with pure p spin": {"all_electron_a_in_HSE06_MHz": -58.8, "VASP's_error_percent": {"HSE06": 5, "r²SCAN": 69, "PBEsol": 19}}, "VASP's_error_in_b_in_HSE06_percent": 2}}, "¹⁷⁷Hf": {"I": "7/2", "γ/2π_MHz/T": 1.728, "Q_barn": 3.37, "natural_abundance_percent": 18.6, "tests_on_radicals": {"with pure d spin": "none", "with s-like spin": {"all_electron_a_in_HSE06_MHz": 511, "VASP's_error_percent": {"HSE06": 10, "r²SCAN": 10, "PBEsol": 12}}, "VASP's_error_in_b_in_HSE06_percent": -7}}, "⁹¹Zr": {"I": "5/2", "γ/2π_MHz/T": -3.975, "Q_barn": -0.176, "natural_abundance_percent": 11.22, "tests_on_radicals": {"with pure d spin": {"all_electron_a_in_HSE06_MHz": 241, "VASP's_error_percent": {"HSE06": 16, "r²SCAN": 58}}, "with s-like spin": {"all_electron_a_in_HSE06_MHz": -255, "VASP's_error_percent": {"HSE06": -12, "r²SCAN": -9, "PBEsol": -10}}, "VASP's_error_in_b_in_HSE06_percent": 0}}}, "about_the_shells": "No symmetry was imposed on the runs. The approximate point group has those of the crystal's operations that keep the nearby atoms within 0.07 Å (0.2 Å in a flexible network, if its bonds match), and the main spins and their couplings within 15%, in HSE06 or on a mesh if one was run. Spins and tensors are averaged over it, since the supercell and its k-point often have less symmetry than the defect. Where they split like nuclei by more than that, the group found is too low. A shell is the nuclei of one element that lie about as far from the defect's middle and whose principal values match within about 5% of the largest, by symmetry or by chance. Its values are their mean, and its place, neighbours and axis are those of one of them. Only the defect's own atoms, those with the most spin and the most strongly coupled are given, and none that lies nearly as close to the defect's image in the next cell. The values are for one frozen structure, whose spin can be gathered on fewer atoms than ESR finds. A real centre that hops or tunnels between like distortions shows their average, and one on another of the host's sites may differ.", "approximate_point_group": "C1", "shells": [{"nucleus": "²⁹Si", "count": 1, "role": "the defect's own", "place_Å": "0.01 -1.25 -1.27", "from_the_nearest_atom_with_the_most_spin_Å": 2.81, "neighbours": "4 O at 1.66 to 1.70 Å", "spin_on_each_atom": {"HSE06": -0.002, "DD-PBE0": -0.002, "r²SCAN": -0.002, "PBEsol": -0.001}, "spin_in_its_sphere_in_HSE06": {"p": -0.001, "d": -0.001}, "isotropic_a_MHz": {"HSE06": 1.66, "DD-PBE0": 1.71, "r²SCAN": 2.11, "PBEsol": 2.54}, "axial_b_MHz": {"HSE06": -0.41, "DD-PBE0": -0.4, "r²SCAN": -0.4, "PBEsol": -0.41}, "principal_values_in_HSE06_MHz": [2.08, 2.06, 0.84], "axis_of_b_in_HSE06": "0.82 0.47 -0.33"}, {"nucleus": "¹³⁹La", "count": 1, "role": "the defect's own", "place_Å": "-0.01 1.25 1.27", "from_the_nearest_atom_with_the_most_spin_Å": 4.41, "neighbours": "8 O at 2.31 to 2.72 Å", "spin_on_each_atom": {"HSE06": 0.0, "DD-PBE0": 0.0, "r²SCAN": 0.0, "PBEsol": 0.0}, "isotropic_a_MHz": {"HSE06": -0.51, "DD-PBE0": -0.52, "r²SCAN": -0.44, "PBEsol": -0.83}, "axial_b_MHz": {"HSE06": 0.23, "DD-PBE0": 0.26, "r²SCAN": 0.38, "PBEsol": 0.54}, "principal_values_in_HSE06_MHz": [-0.85, -0.62, -0.04], "axis_of_b_in_HSE06": "0.35 0.91 -0.23"}, {"nucleus": "¹⁷O", "count": 1, "role": "the one with the most spin in HSE06", "place_Å": "2.37 -0.06 -2.21", "neighbours": "1 Hf at 1.99 Å, 1 Zr at 2.05 Å and 1 O at 2.19 Å", "spin_on_each_atom": {"HSE06": 0.602, "DD-PBE0": 0.586, "r²SCAN": 0.561, "PBEsol": 0.5}, "spin_in_its_sphere_in_HSE06": {"s": 0.01, "p": 0.509}, "isotropic_a_MHz": {"HSE06": -44.7, "DD-PBE0": -40.1, "r²SCAN": -75.3, "PBEsol": -25.3}, "core's_part_of_a_in_HSE06_MHz": 82.6, "axial_b_MHz": {"HSE06": -95.8, "DD-PBE0": -93.5, "r²SCAN": -89.8, "PBEsol": -77.7}, "principal_values_in_HSE06_MHz": [-236, 52.0, 50.2], "axis_of_b_in_HSE06": "0.99 0.08 -0.07", "quadrupole_coupling_eQVzz/h_MHz": {"HSE06": -10.2, "DD-PBE0": -9.89, "r²SCAN": -9.25, "PBEsol": -7.95}, "η_in_HSE06": 0.33}, {"nucleus": "¹⁷O", "count": 1, "place_Å": "4.50 0.40 -2.07", "from_the_nearest_atom_with_the_most_spin_Å": 2.19, "neighbours": "2 Hf at 2.09 to 2.22 Å, 1 O at 2.19 Å and 1 Zr at 2.20 Å", "spin_on_each_atom": {"HSE06": 0.357, "DD-PBE0": 0.361, "r²SCAN": 0.359, "PBEsol": 0.357}, "spin_in_its_sphere_in_HSE06": {"s": 0.011, "p": 0.309}, "isotropic_a_MHz": {"HSE06": -66.9, "DD-PBE0": -62.5, "r²SCAN": -80.0, "PBEsol": -45.3}, "core's_part_of_a_in_HSE06_MHz": 50.7, "axial_b_MHz": {"HSE06": -59.0, "DD-PBE0": -59.4, "r²SCAN": -58.8, "PBEsol": -56.1}, "principal_values_in_HSE06_MHz": [-185, -8.55, -7.26], "axis_of_b_in_HSE06": "0.92 0.34 0.20", "quadrupole_coupling_eQVzz/h_MHz": {"HSE06": -4.41, "DD-PBE0": -4.5, "r²SCAN": -4.39, "PBEsol": -4.3}, "η_in_HSE06": 0.11}, {"nucleus": "¹⁷⁷Hf", "count": 1, "place_Å": "2.85 1.62 -1.23", "from_the_nearest_atom_with_the_most_spin_Å": 1.99, "neighbours": "7 O at 1.99 to 2.25 Å", "spin_on_each_atom": {"HSE06": -0.016, "DD-PBE0": -0.015, "r²SCAN": -0.014, "PBEsol": -0.01}, "spin_in_its_sphere_in_HSE06": {"s": -0.001, "p": -0.001, "d": -0.015}, "isotropic_a_MHz": {"HSE06": -23.4, "DD-PBE0": -22.2, "r²SCAN": -22.2, "PBEsol": -18.3}, "axial_b_MHz": {"HSE06": -0.68, "DD-PBE0": -0.64, "r²SCAN": -0.65, "PBEsol": -0.44}, "principal_values_in_HSE06_MHz": [-24.8, -23.4, -22.0]}, {"nucleus": "¹⁷⁷Hf", "count": 1, "place_Å": "5.44 -1.30 -1.30", "from_the_nearest_atom_with_the_most_spin_Å": 3.44, "neighbours": "7 O at 2.09 to 2.32 Å", "spin_on_each_atom": {"HSE06": -0.003, "DD-PBE0": -0.003, "r²SCAN": -0.003, "PBEsol": -0.001}, "spin_in_its_sphere_in_HSE06": {"d": -0.003}, "isotropic_a_MHz": {"HSE06": -11.3, "DD-PBE0": -11.1, "r²SCAN": -12.6, "PBEsol": -11.2}, "axial_b_MHz": {"HSE06": 0.37, "DD-PBE0": 0.37, "r²SCAN": 0.35, "PBEsol": 0.33}, "principal_values_in_HSE06_MHz": [-11.9, -11.4, -10.5], "axis_of_b_in_HSE06": "0.46 0.87 0.18"}, {"nucleus": "¹⁷O", "count": 1, "place_Å": "0.90 -2.18 -2.37", "from_the_nearest_atom_with_the_most_spin_Å": 2.59, "neighbours": "1 Si at 1.70 Å, 2 Zr at 2.27 to 2.41 Å and 1 Hf at 2.71 Å", "spin_on_each_atom": {"HSE06": 0.018, "DD-PBE0": 0.019, "r²SCAN": 0.023, "PBEsol": 0.027}, "spin_in_its_sphere_in_HSE06": {"s": 0.001, "p": 0.017}, "isotropic_a_MHz": {"HSE06": -3.98, "DD-PBE0": -3.82, "r²SCAN": -4.85, "PBEsol": -3.23}, "core's_part_of_a_in_HSE06_MHz": 2.77, "axial_b_MHz": {"HSE06": -3.61, "DD-PBE0": -3.73, "r²SCAN": -4.27, "PBEsol": -4.72}, "principal_values_in_HSE06_MHz": [-11.2, -0.41, -0.34], "axis_of_b_in_HSE06": "0.50 0.86 -0.15", "quadrupole_coupling_eQVzz/h_MHz": {"HSE06": -4.09, "DD-PBE0": -4.05, "r²SCAN": -3.91, "PBEsol": -3.67}, "η_in_HSE06": 0.2}, {"nucleus": "⁹¹Zr", "count": 1, "place_Å": "2.52 -1.24 -3.88", "from_the_nearest_atom_with_the_most_spin_Å": 2.05, "neighbours": "7 O at 2.03 to 2.41 Å", "spin_on_each_atom": {"HSE06": -0.008, "DD-PBE0": -0.008, "r²SCAN": -0.008, "PBEsol": -0.005}, "spin_in_its_sphere_in_HSE06": {"s": -0.002, "d": -0.007}, "isotropic_a_MHz": {"HSE06": 8.65, "DD-PBE0": 8.23, "r²SCAN": 8.08, "PBEsol": 6.82}, "axial_b_MHz": {"HSE06": -0.61, "DD-PBE0": -0.61, "r²SCAN": -0.63, "PBEsol": -0.63}, "principal_values_in_HSE06_MHz": [9.65, 8.89, 7.43], "axis_of_b_in_HSE06": "0.74 0.27 0.61", "quadrupole_coupling_eQVzz/h_MHz": {"HSE06": -30.3, "DD-PBE0": -30.3, "r²SCAN": -29.8, "PBEsol": -30.0}, "η_in_HSE06": 0.98}], "agreement_between_methods": {"about": "Each is against HSE06. The overlap is 1 − Σ|s − s′|/Σ(|s| + |s′|) over all atoms, and is 1 where their spins are the same. The counts and the mean are over the shells above that have a principal value of 5 MHz or more in HSE06, and the mean is of the changes' sizes, in the principal value whose axis lies nearest to that of HSE06's largest. DD-PBE0 has nearly HSE06's share of exact exchange in this host, so their agreement is little test.", "DD-PBE0": {"overlap_of_the_atoms'_spins": 0.99, "shells_with_the_same_sign_of_a": "6 of 6", "same_strongest_shell": true, "mean_change_in_the_largest_principal_value_percent": 3}, "r²SCAN": {"overlap_of_the_atoms'_spins": 0.96, "shells_with_the_same_sign_of_a": "6 of 6", "same_strongest_shell": true, "mean_change_in_the_largest_principal_value_percent": 9}, "PBEsol": {"overlap_of_the_atoms'_spins": 0.9, "shells_with_the_same_sign_of_a": "6 of 6", "same_strongest_shell": true, "mean_change_in_the_largest_principal_value_percent": 16}}, "host_crystal": {"space_group": "Pc", "primitive_cell_Å": ["0.0000 5.0511 0.0000", "-0.0077 0.0000 5.0781", "5.2654 0.0000 -0.0080"], "supercell_matrix": [[-2, 1, -1], [1, -2, -1], [-1, -2, 1]], "nearest_image_Å": 12.5}, "run_times": ["a rough start in PBEsol or PBEsol+U, an HSE06 relaxation, and the couplings in HSE06 and then in the three other methods, in VASP (144 atoms): 12,231 s on 16 vCPUs (Intel Xeon)."]}